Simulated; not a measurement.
{"formula": "Cu2HgGeS4", "space_group": "I-42m", "property": "point defect", "of": {"defect": "Mg on Cu's site"}, "method": {"name": "HSE06 supercell at one k-point, with the atoms held where r²SCAN left them after a search in PBEsol, and corrected for its size", "program": "VASP 6.6.1, with our DFT code for the band gap and the permittivities, and pydefect 0.10.1 for the correction", "known_error": "Twenty donors' levels were 0.13 eV from measured ones on average, but the eight deeper than 0.1 eV were 0.3 off and the worst 1.2."}, "notes": ["A DX centre isn't ruled out, since the search has missed that deep state of charge −1 in other such donors. Only the nearest neighbours are listed, so longer bonds may be left out.", "A shallow level's depth isn't the hybrid's own, since the model takes its mass and permittivity from the study in r²SCAN.", "The remaining notes are on the crystal's structure and ground state.", "The ground state's two gaps alone don't show whether spin–orbit coupling has inverted the bands.", "r²SCAN puts Cu's and Ag's filled d levels too high, so such a compound's gap is typically 0.6 to 1.1 eV too narrow, and can close."], "caution": "Some of these results are doubtful; see the notes after them.", "values": {"host_band_gap_eV": 1.08, "stable_charges": [1, 0], "transition_levels": [{"charges": "+1/0", "above_valence_band_eV": 1.08, "below_conduction_band_eV": 0.0, "kind": "shallow donor"}]}, "structure": {"cell": {"a": 5.507, "c": 10.492}, "sites": [["Cu", "4d", 0, 0.5, 0.25], ["Hg", "2a", 0, 0, 0], ["Ge", "2b", 0, 0, 0.5], ["S", "8i", 0.2251, 0.2251, 0.365]], "relaxed_in": "r²SCAN", "starting_structure": "a measured one from the Crystallography Open Database"}, "ground_state": {"method": "r²SCAN", "program": "our DFT code", "energy_above_hull_meV_per_atom": 0, "magnetic_order": "none"}, "notes_on_the_results": {"notes": ["Charges from +1 to −1 were calculated, in a supercell of 48 atoms whose images lie 10.2 Å apart. There, at one mean-value k-point, away from Γ, VASP relaxed seven defect structures with PBEsol, and then, with r²SCAN, the best at each charge that the defect held. A relaxation stops, often at its first step in the second functional, once it is predicted to gain under 4 meV more in the first or 8 meV in the second, and that gain is counted. One that runs out of steps may have up to 50 meV left. The size correction (after Kumagai and Oba) uses a static permittivity of 12.3 to 15.0 by axis, from our DFT code's perturbation theory with r²SCAN. That functional gives this crystal a direct gap of only 0.31 eV, so the permittivity is a rough one, from a coarse k-mesh that avoids the points of high symmetry.", "VASP then ran HSE06 on two of the defect's structures and on the perfect cell, with the atoms held. Those are the states that were stable in r²SCAN or might become so, and the hybrid hasn't tested any other charge. The valence-band top is the perfect cell's highest level, moved by r²SCAN's step from its k-point to the true top, and the gap of 1.1 eV is HSE06's by our DFT code. These values leave out spin–orbit coupling, which narrows the ground state's gap by 0.03 eV.", "As the Fermi level rises through the gap, the defect's charge goes from +1 to 0. (+1/0) is shallow: no deeper state of its electron was found, and a hydrogen-like model with a calculated band mass of 0.12 free-electron masses binds it by under 0.01 eV. No negative state was found to be stable in the gap.", "Counting from the valence-band top, the study from r²SCAN's energies, in the same gap, has (+1/0) shallow, under 0.01 eV from the conduction-band bottom by a hydrogen-like model.", "At a charge of +1, it has 4 S at 2.42 Å, where Cu had 4 S at 2.30 Å.", "In HSE06 some of the charge is in a band at a charge of 0, so that state is left out.", "These further numbers aren't settled. A state at a charge of 0 isn't counted, since some of the charge is in a band. If it is counted, then by HSE06's own states, at +1 and 0, (+1/0) lies 0.81 eV inside the conduction band. The energy of so spread an electron depends on the cell. At its one k-point, the perfect crystal's lowest empty level lies 1.05 eV above the conduction-band bottom, and the electron gains up to 0.14 eV by exchange with itself."]}, "run_times": {"this_property": ["Our DFT code, HSE06 single point with band energies (8 atoms, 5×5×5 k-mesh, bands at 2 k-points): 45 s on 16 vCPUs (AMD EPYC).", "Our DFT code, r²SCAN single point with band energies (8 atoms, 147 k-points, bands at 4 k-points): 6 s on 4 vCPUs (AMD EPYC).", "Our DFT code, r²SCAN DFPT permittivity and Born charges with their ground state (8 atoms, 75 k-points): 5.3 min on 4 vCPUs (AMD EPYC).", "Our DFT code, r²SCAN DFPT Γ-point phonons with their ground state (8 atoms, 75 k-points): 6.4 min on 16 vCPUs (AMD EPYC).", "pydefect, finite-size charge corrections, 8 runs: 2 s each on 4 vCPUs (Intel Xeon), summing to 16 s.", "Its runs, timed or not, include those on the perfect crystal, and the semilocal search for the defect's structures."]}}